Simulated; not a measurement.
{"formula": "Fr2KEuBr6", "space_group": "Fm-3m", "property": "relaxed structure and formation energy", "method": {"name": "r²SCAN+rVV10", "program": "dft", "known_error": "On compounds with a large volume per atom in our tests, it missed measured formation enthalpies by 0.06 eV per atom and volumes by 1.7% on average."}, "notes": ["DFT took every step of the relaxation. No distortion of lower symmetry was looked for, except any that an order of spins or orbitals brings, so the crystal may be unstable against one.", "The values with spin–orbit coupling rest on a further run, with no atom moved and the spins started along c. All the others leave it out.", "The hull is built from a list of measured and predicted phases of these elements, in the same method. Most of those were relaxed by a learned potential and then loosely by DFT, which in a few left the potential's cell as it was.", "Our list of phases has no other structure of this formula, so none was compared.", "Nearly all the compounds of Fr from which the hull is built are copies of like elements' compounds, so a missing competing phase is likelier than usual.", "r²SCAN puts Eu's filled 4f levels too high, which narrows the gap of a compound of divalent Eu or closes it, and its volume can be 5% too small. It also binds trivalent Eu too weakly, by about 0.6 eV for each Eu atom beyond its usual error, in our test against measurement.", "Francium has no stable isotope, so this crystal is radioactive.", "Beside the open 4f shell of trivalent Ce, Eu or Yb, the gap in r²SCAN+rVV10 usually opens at the 4f levels, and was 4 to 8 times too narrow in our tests on five oxides.", "r²SCAN+rVV10 can choose the wrong magnetic order, or give one to a crystal that really has none."], "caution": "Some of these results are doubtful; see the notes after them.", "values": {"formation_energy_eV_per_atom": -1.953, "energy_above_hull_meV_per_atom": 19, "band_gap_eV": 0.24, "gap_is_direct": false, "least_direct_gap_eV": 0.4, "density_g_per_cm3": 4.56, "volume_Å3_per_atom": 40.67, "magnetic_order": "ferromagnetic", "kind_of_order_is_decided_in_this_method": false, "net_moment_μB_per_formula_unit": 6.0, "formation_energy_with_spin_orbit_eV_per_atom": -1.956, "band_gap_with_spin_orbit_eV": 0.19, "dimensions_of_bonding": 3, "is_polar": false, "nearest_neighbours_Å": {"Eu–Br": 2.82, "K–Br": 3.06, "Fr–Br": 4.16}, "neighbours": {"Fr": "12 Br at 4.16 Å [FrBr₁₂ cuboctahedron]", "K": "6 Br at 3.06 Å [KBr₆ octahedron]", "Eu": "6 Br at 2.82 Å [EuBr₆ octahedron]", "Br": "1 Eu at 2.82 Å, 1 K at 3.06 Å and 4 Fr at 4.16 Å"}, "lowest_mixture_of_other_formulas": [{"formula": "Fr3EuBr6", "space_group": "P2_1/c", "share_of_atoms": 0.667, "formation_energy_eV_per_atom": -1.974, "structure_is_by_analogy": true}, {"formula": "K2EuBr5", "space_group": "Pnma", "share_of_atoms": 0.267, "formation_energy_eV_per_atom": -1.963, "structure_is_by_analogy": true}, {"formula": "KBr", "space_group": "Fm-3m", "share_of_atoms": 0.067, "formation_energy_eV_per_atom": -1.979, "structure_is_from": "the Materials Project"}], "energy_above_that_mixture_meV_per_atom": 19}, "structure": {"cell": {"a": 11.761}, "sites": [["Fr", "8c", 0.25, 0.25, 0.25], ["K", "4a", 0, 0, 0], ["Eu", "4b", 0.5, 0.5, 0.5], ["Br", "24e", 0.2602, 0, 0]], "relaxed_in": "r²SCAN+rVV10", "before_relaxation": {"source": "a guess, made by putting other elements into another crystal's structure, with its cell estimated from like compounds, by learned potentials and a fit to DFT's volumes", "space_group": "Fm-3m", "cell": {"a": 12.034}, "sites": [["Fr", "8c", 0.25, 0.25, 0.25], ["K", "4a", 0, 0, 0], ["Eu", "4b", 0.5, 0.5, 0.5], ["Br", "24e", 0.2606, 0, 0]]}}, "notes_on_the_results": {"notes": ["The formation energy is relative to bcc Fr (a calculated form, as the solid has never been made), bcc K, distorted bcc Eu (antiferromagnetic in r²SCAN+rVV10) and solid Br₂.", "The relaxed crystal is itself among the listed phases, one built by analogy with a form of Cs₂KNdBr₆.", "Its Eu has a moment of about 6 μB, which marks it as trivalent, or nearly so. The real trivalent ion has no moment in its ground state, since its orbital moment, which is left out here, cancels its spin. r²SCAN+rVV10 also puts its one empty majority-spin 4f level at or just above the Fermi level, which closes any real gap or makes it far too narrow.", "The magnetic order is undecided, since the lowest states are too close to rank with confidence. The spins lie 8.3 Å or more apart and hardly couple, so they would be paramagnetic at all but the lowest temperatures.", "A distortion to a lower symmetry strains the crystal by up to 1.4% and shifts atoms by up to 0.02 Å, which is averaged out in the structure that is given.", "The band gap is indirect, from Γ to L. Both edges of the gap belong to the majority spin. The least direct gap within one spin lies at L.", "Spin–orbit coupling changes the gap by at most a third, and on average narrows the direct gaps by under a third of the least one, so the bands are taken not to be inverted by it."]}, "run_times": {"relaxation_and_ground_state": ["r²SCAN+rVV10 single point, 7 runs (10 atoms, spin-polarised): from 30 s to 2.2 min (both of those: 4×4×4 k-mesh, light settings) on 4 vCPUs, summing to 9.9 min.", "r²SCAN+rVV10 single point, 5 runs (20 atoms, spin-polarised): from 27 s (32 k-points, light settings) to 2.4 min (63 k-points) on 16 vCPUs, summing to 4.5 min.", "r²SCAN+rVV10 relaxation, 6 runs (spin-polarised): from 34 s (10 atoms, 98 k-points, 2 steps) to 3.8 min (20 atoms, 64 k-points, 6 steps) on 16 vCPUs, summing to 12 min.", "r²SCAN+rVV10 single point with band energies, 2 runs (10 atoms, 98 k-points, spin-polarised): 27 s (bands at 14 k-points) and 50 s (bands at 60 k-points) on 16 vCPUs.", "r²SCAN+rVV10 single point with band energies (10 atoms, 3×3×3 k-mesh, bands at 12 k-points, spin-polarised): 2.5 min on 4 vCPUs (Intel Xeon).", "r²SCAN+rVV10+SOC single point with band energies, 2 runs (10 atoms, 3×3×3 k-mesh): 2.1 min (bands at 12 k-points) and 4.0 min (with a search for the band edges over many further k-points) on 16 vCPUs (AMD EPYC).", "Together these used 7.3 vCPU-hours."]}}